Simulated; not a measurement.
{"formula": "CaCuScSeS2", "space_group": "Cmcm", "property": "electronic permittivity and Born charges", "method": {"name": "HSE06 perturbation theory, with the ions held, on the structure from r²SCAN", "program": "dft", "known_error": "In our tests of HSE06 on 19 crystals without moments, the electronic permittivity was typically 2% from the measured one, and at worst 35% too low."}, "notes": ["The indices and the reflectance, at normal incidence, hold well below the gap and above the vibrations, and the polarisability is by Clausius and Mossotti's relation. A single permittivity is a mean over directions, and the single index and the reflectance follow from the mean electronic permittivity. The principal indices are listed lowest first, and the birefringence is their spread.", "Tensors have x along a and y in the plane of a and b, and a Born tensor is that of the atom at its site's listed position, with a row for each direction of the field.", "The structure's stability wasn't tested in HSE06.", "The remaining notes are on the crystal's structure and ground state.", "r²SCAN puts Cu's and Ag's filled d levels too high, so such a compound's gap is typically 0.6 to 1.1 eV too narrow, and can close."], "caution": "Some of these results are doubtful; see the notes after them.", "structure": {"cell": {"a": 3.777, "b": 12.76, "c": 10.043}, "sites": [["Ca", "4c", 0, 0.2313, 0.25], ["Cu", "4c", 0, 0.5256, 0.25], ["Sc", "4a", 0, 0, 0], ["Se", "4c", 0, 0.9073, 0.25], ["S", "8f", 0, 0.3691, 0.5677]], "relaxed_in": "r²SCAN", "starting_structure": "a calculated one from the Open Quantum Materials Database"}, "values": {"electronic_permittivity": 6.58, "refractive_index": 2.56, "principal_refractive_indices": [2.407, 2.621, 2.66], "birefringence": 0.253, "reflectance_below_the_gap": 0.193, "electronic_polarisability_Å3_per_formula_unit": 18.8, "electronic_permittivity_tensor": [[6.87, 0, 0], [0, 5.79, 0], [0, 0, 7.07]], "born_charges_e": [{"site": "Ca", "mean": 2.84, "tensor": [[2.7, 0, 0], [0, 3.49, 0], [0, 0, 2.33]]}, {"site": "Cu", "mean": 0.29, "tensor": [[0.35, 0, 0], [0, 0.39, 0], [0, 0, 0.14]]}, {"site": "Sc", "mean": 3.76, "tensor": [[4.53, 0, 0], [0, 2.17, 0], [0, 0.13, 4.59]]}, {"site": "Se", "mean": -2.2, "tensor": [[-1.8, 0, 0], [0, -1.92, 0], [0, 0, -2.87]]}, {"site": "S", "mean": -2.35, "tensor": [[-2.89, 0, 0], [0, -2.06, 0.35], [0, 0.53, -2.09]]}]}, "ground_state": {"method": "r²SCAN", "program": "dft", "energy_above_hull_meV_per_atom": 33, "magnetic_order": "none"}, "notes_on_the_results": {"notes": ["Those differ slightly, which adds to the error of any difference between the runs, and can by itself fail a check.", "The field's k-mesh was a little too coarse. So HSE06's response is corrected by two thirds of the change that r²SCAN shows from that mesh to a converged one, since HSE06's electronic permittivity changed by about that share in our tests. Uncorrected, the mean electronic permittivity is 6.48.", "Where the gap without exact exchange is narrow or closed, as it is here, HSE06's electronic permittivity can be far off."]}, "run_times": {"this_property": ["HSE06 single point (12 atoms, 48 k-points): 11 s on 16 vCPUs (AMD EPYC).", "HSE06 DFPT permittivity and Born charges with their ground state (12 atoms, 48 k-points): 19 min on 32 vCPUs (Intel Xeon).", "r²SCAN DFPT permittivity and Born charges with their ground state (12 atoms, 48 k-points): 2.0 min on 16 vCPUs (Intel Xeon).", "r²SCAN DFPT permittivity and Born charges with their ground state (12 atoms, 96 k-points, further k-points of its own for the field's response): 68 s on 16 vCPUs (Intel Xeon).", "Together these used 11 vCPU-hours."]}}